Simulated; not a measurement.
{"material": "amorphous Hf₅₈Ta₂₈Zr₉Al₅ oxide", "family": "amorphous high-κ oxides", "design": {"base": "Hf", "second": "Ta", "second_percent": 28, "third": "Al", "third_percent": 5, "fourth": "Zr", "fourth_percent": 9, "nitrogen": 0}, "nominal_atomic_percent": {"Al": 1.61, "Hf": 18.62, "O": 67.9, "Ta": 8.99, "Zr": 2.89}, "method": "One cell of this glass, which learned potentials quenched from the melt and DFT then relaxed. One cell's values scatter about the glass's. Springs kept the hot anions from pairing. So fast a quench leaves more disorder than a real glass has, and the composition may really crystallise or unmix. VASP then calculated the cells in r²SCAN+rVV10 at one k-point, without spin. A cell counts as relaxed if no force is over 0.15 eV/Å. A learned potential proposes how the ions follow a strain or a field, and directions in which it slides are pinned. That can leave one cell's modulus a fifth too high. The moduli are Voigt's averages, an upper bound. Neighbours are counted within 1.32 times the cation's usual distance to its three nearest anions, and their means are over the cations. The mean bond length averages each kind of bond's median. The formation energy is from the elements' crystals and molecules, whose runs had their own cutoff and k-meshes, with no correction. The electrons' responses are plain r²SCAN's. The spectrum is of independent electrons on a finer mesh, with the empty bands raised by HSE06's shift. Tauc's line is fitted where α is 30,000 to 200,000 per cm, and no gap is given where it ends well below the cells' lowest transitions. The index is at 633 nm, from ε∞ in a finite field, with that spectrum's dispersion.", "check_against_measurements": {"summary": "Against measurements on dense films and bulk glasses of oxides and oxynitrides, this method's mean error, and its root-mean-square error in a change, were: density 1% low and 5% (45 cases); Young's modulus 18% low and 21% (29 cases); index 1% high and 3% (34 cases); dielectric constant κ 3% low and 37% (76 cases); Tauc gap 13% low and 23% (31 cases, and 1 with no value). Over amorphous materials of all sorts, they were 1% high and 2% for 50 bond lengths, and 1% high and 13% for 53 coordination numbers. No formation energy or thermal conductivity was compared.", "properties": {"density": {"bar": "met", "least_change_taken_as_resolved": "12%"}, "Young's modulus": {"bar": "missed, with an error in a change of 21% (23% among films), against a bar of 11% and 64% for predicting no change", "least_change_taken_as_resolved": "26%"}, "refractive index": {"bar": "missed, with an error in a change of 4.1% among films, against a bar of 3.5% and 19% for predicting no change", "least_change_taken_as_resolved": "7%"}, "dielectric constant κ": {"bar": "missed, with an error in a change of 37% (45% among films), against a bar of 15% and 90% for predicting no change", "least_change_taken_as_resolved": "57%"}, "Tauc gap": {"bar": "missed, with an error in a change of 23%, against a bar of 9% and 39% for predicting no change", "least_change_taken_as_resolved": "26%"}, "mean bond length": {"bar": "missed, with an error in a change of 2.7% among films, against a bar of 2% and 22% for predicting no change", "least_change_taken_as_resolved": "4%"}, "mean coordination number": {"bar": "missed, with an error in a change of 13% (15% among films), against a bar of 10% and 69% for predicting no change", "least_change_taken_as_resolved": "17%"}}}, "atoms_in_the_cell": {"Al": 2, "Hf": 18, "O": 68, "Ta": 10, "Zr": 2}, "density_g_per_cm3": 8.254, "mean_coordination": 6.062, "mean_bond_length_angstrom": 2.048, "formation_energy_ev_per_atom": -3.452, "static_dielectric_constant": 18.143, "refractive_index": 2.075, "tauc_gap_ev": 4.886, "electronic_dielectric_constant": 4.163, "hse06_gap_between_levels_at_gamma_ev": 4.823, "failures": ["It gave no elastic constants. They came out unstable, which this method's noise can cause."], "structure_from_the_learned_potential": {"cubic_cell_side_angstrom": 10.876, "positions_angstrom": {"Al": [[6.71, 7.093, 8.904], [1.208, 1.092, 1.62]], "Hf": [[3.855, 1.163, 0.133], [5.074, 7.806, 6.296], [1.102, 7.792, 6.786], [0.845, 0.631, 6.992], [6.749, 4.461, 7.108], [10.67, 2.728, 9.837], [3.814, 7.947, 1.137], [6.388, 10.542, 1.687], [1.587, 9.641, 9.814], [5.325, 0.141, 5.245], [3.426, 5.506, 7.364], [10.292, 9.718, 3.719], [1.406, 3.997, 2.206], [9.652, 6.458, 8.838], [8.891, 4.959, 3.504], [5.666, 5.83, 3.907], [9.258, 8.527, 0.451], [9.482, 2.342, 5.304]], "O": [[5.086, 2.136, 4.855], [3.966, 9.102, 4.938], [1.056, 10.328, 5.262], [7.073, 7.944, 7.175], [0.577, 2.302, 5.787], [10.52, 1.477, 0.662], [7.387, 9.044, 0.981], [9.592, 0.961, 6.982], [9.677, 0.765, 4.08], [10.476, 5.159, 2.342], [10.625, 9.607, 10.432], [5.394, 3.377, 0.176], [4.29, 6.063, 5.286], [6.457, 7.577, 4.725], [7.224, 0.706, 5.883], [2.514, 3.238, 4.029], [7.85, 5.636, 8.248], [1.097, 10.572, 2.734], [6.131, 6.095, 10.374], [5.591, 8.483, 9.381], [0.896, 8.091, 4.546], [5.836, 0.728, 10.415], [2.492, 3.631, 6.868], [5.21, 9.745, 6.951], [7.782, 4.047, 0.382], [3.482, 2.374, 9.454], [10.226, 4.274, 5.068], [9.245, 10.451, 2.073], [3.672, 10.544, 9.408], [2.653, 2.271, 1.666], [0.758, 7.132, 8.654], [1.024, 3.846, 0.213], [8.295, 7.724, 9.652], [4.988, 1.393, 1.915], [7.276, 5.535, 2.441], [2.569, 8.317, 2.641], [8.565, 2.908, 3.445], [0.253, 2.407, 2.717], [7.383, 10.658, 8.613], [2.833, 0.96, 6.748], [5.371, 1.186, 7.537], [1.133, 9.636, 7.822], [1.442, 5.76, 6.417], [7.034, 4.963, 5.139], [3.107, 7.598, 7.104], [9.123, 6.707, 4.387], [8.797, 2.028, 9.554], [9.798, 7.384, 6.925], [7.658, 1.435, 1.255], [6.738, 2.869, 8.626], [10.348, 6.771, 10.819], [8.902, 9.385, 5.148], [8.18, 3.095, 6.636], [4.586, 9.73, 1.169], [2.936, 5.378, 9.23], [1.527, 5.355, 3.887], [0.855, 1.495, 8.793], [6.259, 10.431, 3.631], [4.969, 6.486, 1.916], [3.468, 0.476, 3.871], [4.823, 3.88, 7.164], [5.396, 6.253, 7.69], [2.059, 0.21, 0.323], [2.429, 7.99, 10.58], [5.005, 4.091, 2.807], [10.208, 8.173, 2.315], [10.577, 4.631, 9.071], [2.054, 5.942, 1.39]], "Ta": [[7.747, 1.291, 7.56], [2.455, 9.791, 4.04], [1.296, 4.129, 5.394], [3.817, 2.272, 7.652], [5.472, 10.21, 8.813], [7.092, 2.474, 10.467], [4.152, 2.436, 3.278], [6.098, 5.006, 0.93], [9.337, 1.471, 2.246], [8.301, 7.772, 5.706]], "Zr": [[1.335, 5.813, 10.281], [0.843, 6.938, 2.805]]}}, "structure_relaxed_by_dft": {"cubic_cell_side_angstrom": 10.849, "positions_angstrom": {"Al": [[6.696, 7.063, 8.882], [1.2, 1.095, 1.629]], "Hf": [[3.837, 1.145, 0.155], [5.058, 7.789, 6.309], [1.097, 7.775, 6.768], [0.829, 0.621, 6.97], [6.726, 4.458, 7.09], [10.658, 2.723, 9.807], [3.814, 7.938, 1.115], [6.384, 10.521, 1.671], [1.59, 9.633, 9.781], [5.312, 0.137, 5.224], [3.413, 5.474, 7.335], [10.253, 9.689, 3.722], [1.412, 3.996, 2.196], [9.631, 6.444, 8.812], [8.873, 4.955, 3.488], [5.646, 5.841, 3.891], [9.236, 8.507, 0.447], [9.437, 2.333, 5.29]], "O": [[5.073, 2.139, 4.868], [3.963, 9.092, 4.943], [1.02, 10.305, 5.244], [7.059, 7.903, 7.165], [0.562, 2.293, 5.774], [10.485, 1.479, 0.655], [7.355, 8.998, 0.984], [9.571, 0.954, 6.97], [9.655, 0.759, 4.068], [10.451, 5.145, 2.316], [10.598, 9.59, 10.395], [5.373, 3.375, 0.182], [4.278, 6.039, 5.281], [6.434, 7.578, 4.717], [7.211, 0.731, 5.854], [2.51, 3.235, 4.023], [7.83, 5.612, 8.242], [1.086, 10.544, 2.731], [6.1, 6.092, 10.349], [5.558, 8.446, 9.327], [0.917, 8.081, 4.524], [5.826, 0.722, 10.392], [2.481, 3.599, 6.851], [5.228, 9.727, 6.925], [7.765, 4.044, 0.402], [3.474, 2.361, 9.447], [10.179, 4.26, 5.041], [9.216, 10.41, 2.064], [3.648, 10.511, 9.381], [2.655, 2.259, 1.67], [0.766, 7.11, 8.628], [1.024, 3.83, 0.212], [8.274, 7.709, 9.625], [4.993, 1.392, 1.91], [7.256, 5.54, 2.442], [2.579, 8.31, 2.625], [8.542, 2.899, 3.425], [0.261, 2.396, 2.716], [7.38, 10.619, 8.601], [2.831, 0.932, 6.721], [5.378, 1.175, 7.545], [1.128, 9.607, 7.792], [1.432, 5.74, 6.405], [7.045, 4.98, 5.122], [3.102, 7.572, 7.093], [9.139, 6.716, 4.34], [8.77, 2.035, 9.522], [9.785, 7.34, 6.892], [7.634, 1.419, 1.241], [6.706, 2.875, 8.608], [10.333, 6.756, 10.792], [8.879, 9.356, 5.161], [8.162, 3.095, 6.636], [4.559, 9.737, 1.139], [2.945, 5.357, 9.211], [1.497, 5.342, 3.876], [0.875, 1.476, 8.776], [6.24, 10.395, 3.614], [4.962, 6.496, 1.933], [3.466, 0.482, 3.866], [4.807, 3.858, 7.143], [5.38, 6.218, 7.676], [2.037, 0.212, 0.334], [2.421, 7.977, 10.552], [4.995, 4.093, 2.8], [10.191, 8.154, 2.299], [10.56, 4.615, 9.031], [2.072, 5.923, 1.387]], "Ta": [[7.72, 1.294, 7.558], [2.441, 9.759, 4.033], [1.277, 4.111, 5.381], [3.802, 2.253, 7.638], [5.46, 10.194, 8.796], [7.063, 2.474, 10.451], [4.149, 2.425, 3.281], [6.073, 5.005, 0.939], [9.315, 1.465, 2.239], [8.273, 7.73, 5.681]], "Zr": [[1.34, 5.803, 10.25], [0.85, 6.925, 2.787]]}}, "run_times": ["melt and quench on the learned potential PET-MAD-S 1.6 (with VASP's single points, to correct its pressure), 6 runs (96 to 100 atoms): 3,994 to 6,217 s each on 4 vCPUs (AMD EPYC, Intel Xeon).", "r²SCAN+rVV10 relaxation in VASP, 6 runs (96 to 100 atoms): 248 to 833 s each on 16 vCPUs (AMD EPYC, Intel Xeon).", "r²SCAN response to a field in VASP, 4 runs (96 to 100 atoms): 869 to 1,505 s each on 16 vCPUs (AMD EPYC, Intel Xeon).", "r²SCAN+rVV10 force constants in VASP, 4 runs (96 to 100 atoms): 396 to 1,139 s each on 16 vCPUs (AMD EPYC, Intel Xeon).", "r²SCAN+rVV10 elastic constants in VASP, with no result, 2 runs: 1,178 to 1,482 s each on 16 vCPUs (Intel Xeon).", "HSE06 levels in VASP, 4 runs (96 to 100 atoms): 171 to 218 s each on 16 vCPUs (AMD EPYC, Intel Xeon).", "r²SCAN optical spectrum in VASP, 4 runs (96 to 100 atoms): 606 to 792 s each on 16 vCPUs (AMD EPYC, Intel Xeon).", "r²SCAN+rVV10 elastic constants in VASP, 4 runs (96 to 100 atoms): 997 to 1,301 s each on 16 vCPUs (Intel Xeon)."]}